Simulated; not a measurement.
{"formula": "Ba2TmCu3O7", "space_group": "Pmmm", "property": "altermagnetism and spin splitting", "method": {"name": "r²SCAN", "program": "our DFT code", "known_error": "Its classing of a given order agreed with a second analysis for all 137 antiferromagnets in our tests, so it is as sure as the calculated order and structure."}, "notes": ["These values belong to the calculated collinear order, which may well not be the real one, and another order would have others.", "In the calculated order, spins are parallel out to 3.31 Å, and opposed in all of the Cu2–Cu2 pairs at 3.80 Å and in all at 3.85 Å. An element's sites are numbered as they come in the structure. The real crystal's pattern can be another.", "The class leaves out the moments of the 4f electrons that are held in the core, and so holds only while those have no order of their own.", "The remaining notes are on the crystal's structure and ground state.", "Tm is calculated as trivalent, with its 4f electrons held in the core, so their moment and levels are left out. Its PAW file is pslibrary's, regenerated with an added f projector that was set by agreement with VASP.", "Without a U, r²SCAN can turn an insulating oxide or halide with moments into a metal.", "r²SCAN can give a metal moments that are too large, or that the real one lacks, and can choose the wrong order."], "values": {"is_altermagnet_without_4f_moments": false, "largest_spin_moment_within_a_sphere_without_4f_moments_μB": 0.42}, "structure": {"cell": {"a": 3.798, "b": 3.854, "c": 11.609}, "sites": [["Ba", "2q", 0, 0, 0.3169], ["Tm", "1a", 0, 0, 0], ["Cu", "1h", 0.5, 0.5, 0.5], ["Cu", "2t", 0.5, 0.5, 0.1425], ["O", "1d", 0.5, 0, 0.5], ["O", "2r", 0, 0.5, 0.1187], ["O", "2s", 0.5, 0, 0.1193], ["O", "2t", 0.5, 0.5, 0.3405]], "relaxed_in": "r²SCAN", "starting_structure": "a calculated one from the Materials Project"}, "ground_state": {"method": "r²SCAN", "program": "our DFT code", "energy_above_hull_meV_per_atom": 14, "magnetic_order_without_4f_moments": "antiferromagnetic"}, "notes_on_the_results": {"notes": ["It isn't an altermagnet, since a translation takes one spin's atoms to the other's, which makes the two spins' bands the same at every k-point. None of the orders that were searched is one."]}}